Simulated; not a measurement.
{"formula": "Ba2ReO5(OH)", "space_group": "Cm", "property": "electric field gradients and quadrupole couplings", "method": {"name": "r²SCAN", "program": "dft", "known_error": "In our tests on 74 crystals, 83 quadrupole couplings of various elements lay typically 10% from the measured ones, and within 25% four times in five, though small ones can be far off."}, "notes": ["The gradients are for atoms at rest. Vzz is the tensor's principal value of largest size. A coupling is the size of eQVzz/h, for the isotope's tabulated quadrupole moment Q (Stone, IAEA, INDC(NDS)-0833, 2021). A site's number counts its element's sites in the structure's order. The gradients are calculated with harder PAW data than usual, which can change the gradients at elements other than Re by about a tenth.", "Spin–orbit coupling is left out, which can move the gradients at and beside Re. In our tests it moved some heavy elements' by next to nothing, and Bi's in Bi₂Se₃ by over half.", "Our tests had no ²H. Where water or a CH₃, NH₃ or NH₄ group turns, a measured coupling is an average, and can be far smaller.", "The remaining notes are on the crystal's structure and ground state.", "The gap in r²SCAN is typically 20 to 30% too narrow, by our tests."], "caution": "Some of these results are doubtful; see the notes after them.", "values": {"sites": {"Ba": {"Vzz_1e21_V_per_m2": -10.3, "asymmetry": 0.85, "isotope": "137Ba", "quadrupole_coupling_size_MHz": 58.5, "highest_NQR_line_MHz": 32.6}, "Re": {"Vzz_1e21_V_per_m2": 43.6, "asymmetry": 0.13, "Vzz_axis": "towards a neighbouring O", "isotope": "187Re", "quadrupole_coupling_size_MHz": 2046, "highest_NQR_line_MHz": 612}, "O1": {"Vzz_1e21_V_per_m2": 12.6, "asymmetry": 0.3, "isotope": "17O", "quadrupole_coupling_size_MHz": 7.79, "highest_NQR_line_MHz": 2.3}, "O2": {"Vzz_1e21_V_per_m2": 4.64, "asymmetry": 0.05, "isotope": "17O", "quadrupole_coupling_size_MHz": 2.87, "highest_NQR_line_MHz": 0.861}, "O3": {"Vzz_1e21_V_per_m2": 3.8, "asymmetry": 0.49, "isotope": "17O", "quadrupole_coupling_size_MHz": 2.35, "highest_NQR_line_MHz": 0.677}, "O4": {"Vzz_1e21_V_per_m2": 1.45, "asymmetry": 0.42, "isotope": "17O", "quadrupole_coupling_size_MHz": 0.898, "highest_NQR_line_MHz": 0.261}, "O5": {"Vzz_1e21_V_per_m2": 3.53, "asymmetry": 0.12, "isotope": "17O", "quadrupole_coupling_size_MHz": 2.19, "highest_NQR_line_MHz": 0.654}, "H": {"Vzz_1e21_V_per_m2": 4.07, "asymmetry": 0.01, "isotope": "2H", "quadrupole_coupling_size_MHz": 0.281, "highest_NQR_line_MHz": 0.212}}}, "structure": {"cell": {"a": 8.04, "b": 8.718, "c": 5.599, "beta": 131.96}, "sites": [["Ba", "4b", 0, 0.2391, 0], ["Re", "2a", 0.4991, 0, 0.4942], ["O", "2a", 0.1814, 0, 0.4023], ["O", "2a", 0.2842, 0, 0.049], ["O", "2a", 0.6287, 0, 0.9136], ["O", "2a", 0.7441, 0, 0.552], ["O", "4b", 0.4669, 0.2115, 0.482], ["H", "2a", 0.1749, 0, 0.5687]], "relaxed_in": "r²SCAN", "starting_structure": "a calculated one from the Alexandria database"}, "ground_state": {"method": "r²SCAN", "program": "dft", "energy_above_hull_meV_per_atom": 0, "magnetic_order": "none"}, "notes_on_the_results": {"notes": ["By Löwdin's projections, Re's d orbitals hold 4.54 electrons, and dxy + dx²−y² − (dxz + dyz)/2 − dz² is −0.02, with z along the axis of Vzz. These counts move charge from anions to cations, so they compare only between sites with like neighbours, and to about 0.03 electron. A positive imbalance makes Vzz more positive, but uneven p orbitals, which aren't counted, often outweigh it.", "Where the asymmetry is near 1, Vzz's sign and axis say little."]}, "run_times": {"this_property": ["r²SCAN single point with electric field gradients (10 atoms, 252 k-points, 800 eV cutoff): 33 s on 4 vCPUs (AMD EPYC).", "r²SCAN single point (10 atoms, 252 k-points): 18 s on 4 vCPUs (Intel Xeon).", "Together these used 3.4 vCPU-minutes."]}}